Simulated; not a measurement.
{"formula": "CaBiF5", "space_group": "C2/c", "property": "elastic stiffness", "method": {"name": "r²SCAN, from the stresses under small strains with the atoms relaxed, at 0 K", "program": "dft", "known_error": "In our tests of r²SCAN on semiconductors and insulators without moments, the bulk modulus was typically 6% from the measured one (167 crystals), and the shear modulus 4%, mostly too high (57)."}, "notes": ["The values leave out spin–orbit coupling.", "The remaining notes are on the crystal's structure and ground state.", "Without spin–orbit coupling, the gap in r²SCAN of a compound of Pb, Bi or Po can be far wider than the real one, as it is in PbTe and Bi₂Te₃.", "With spin–orbit coupling a gap in r²SCAN is usually too narrow, so it needn't be nearer the real one than the gap without."], "caution": "Some of these results are doubtful; see the notes after them.", "values": {"bulk_modulus_GPa": null, "shear_modulus_GPa": null, "young_modulus_GPa": null, "poisson_ratio": null, "elastically_stable": null, "elastic_constants_GPa": null, "density_g_per_cm3": 4.39}, "structure": {"cell": {"a": 9.687, "b": 7.099, "c": 8.332, "beta": 114.63}, "sites": [["Ca", "4e", 0, 0.4699, 0.25], ["Bi", "4a", 0, 0, 0], ["F", "4e", 0, 0.1358, 0.25], ["F", "8f", 0.0138, 0.3135, 0.9569], ["F", "8f", 0.2497, 0.4672, 0.3643]], "relaxed_in": "r²SCAN", "starting_structure": "a calculated one from the Alexandria database"}, "ground_state": {"method": "r²SCAN", "program": "dft", "energy_above_hull_meV_per_atom": 137, "magnetic_order": "none"}, "notes_on_the_results": {"notes": ["A strain of about 1% moves atoms by up to 0.18 Å, too far for the stresses to be taken as linear in it, so there are no reliable elastic constants. The crystal is very soft along that motion, or unstable. Atoms of the site F2, counting that element's sites in the structure's order, move furthest, one of them roughly along c, under the strain ε₂ = +1%, ε₄ = −1.5% (x along a and y in the plane of a and b).", "A linear fit to the stresses all the same gives, in GPa, C₁₁ = 117, C₁₂ = 8.2, C₁₃ = 41.3, C₂₂ = 113, C₂₃ = 36.3, C₃₃ = 74.7, C₄₄ = −17.5, C₅₅ = 35.4, C₆₆ = −5.7, C₁₅ = 47.9, C₂₅ = −12.6, C₃₅ = −4.0, C₄₆ = 17.1 (atoms relaxed under strains of about 1%, x along a and y in the plane of a and b). By those the crystal would be mechanically unstable, but such a fit can't show that it is. These numbers may be far off, and don't count as results.", "The remaining notes are on the crystal's structure and ground state.", "Another structure of this formula, one from the Materials Project in space group P2_1/c, lies 99 meV per atom below the crystal."]}, "run_times": {"this_property": ["r²SCAN relaxation in a fixed cell for the elastic constants, 8 runs (14 atoms, 75 k-points): from 7 s (5 steps) to 31 s (7 steps) on 16 vCPUs, summing to 2.1 min."]}}